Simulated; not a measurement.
{"formula": "RbInF4·2H2O", "space_group": "C2/c", "property": "effective masses", "method": {"name": "r²SCAN without spin–orbit coupling or phonons, as the bare bands' conductivity masses, averaged over each edge's carriers at 300 K", "program": "The DFT code and BoltzTraP2 26.3.1", "known_error": "We have no test on bands as narrow as its holes', whose masses depend strongly on the functional, and whose real carriers often hop as small polarons, while in our tests the electrons' masses of 12 semiconductors were 8% off HSE06's."}, "notes": ["A carrier's mass is the harmonic mean over directions.", "The distance to the next band is the least at one k-point, among the states within 0.1 eV of the edge.", "A density-of-states mass gives the effective density of states at 300 K, and can lie under the conductivity mass where a band isn't parabolic.", "Coordinates of k are in the reciprocal axes of the conventional cell.", "The remaining notes are on the crystal's structure and ground state.", "The gap in r²SCAN is typically 20 to 30% too narrow, by our tests."], "structure": {"cell": {"a": 12.297, "b": 6.473, "c": 9.249, "beta": 125.4}, "sites": [["Rb", "4e", 0, 0.2177, 0.25], ["In", "4c", 0.25, 0.25, 0], ["O", "8f", 0.1255, 0.3742, 0.7323], ["H", "8f", 0.0473, 0.2857, 0.6472], ["H", "8f", 0.1738, 0.4078, 0.6779], ["F", "8f", 0.0792, 0.1581, 0.977], ["F", "8f", 0.2404, 0.4588, 0.5863]], "relaxed_in": "r²SCAN", "starting_structure": "a calculated one from the Open Quantum Materials Database"}, "values": {"electron_mass_mₑ": 0.57, "electron_masses_by_direction_mₑ": {"normal to the ab plane": 0.55, "along a": 0.56, "along b": 0.61}, "electron_density_of_states_mass_mₑ": 0.57, "effective_density_of_conduction_states_at_300_K_per_cm3": 1.1e+19, "conduction_bottom_at": "Γ", "distance_to_the_next_conduction_band_eV": 1.93, "hole_mass_mₑ": 8.8, "hole_masses_by_direction_mₑ": {"at 15° from the normal to the bc plane": 4.5, "at 15° from c": 16, "along b": 19}, "hole_density_of_states_mass_mₑ": 6.8, "effective_density_of_valence_states_at_300_K_per_cm3": 4.5e+20, "valence_top_at": "zone-boundary point k = (1, 0, 0)", "distance_to_the_next_valence_band_eV": 0.02}, "ground_state": {"method": "r²SCAN", "program": "dft", "energy_above_hull_meV_per_atom": 0, "magnetic_order": "none"}, "run_times": {"this_property": ["r²SCAN single point with band energies, 5 runs (24 atoms, 36 k-points): from 6 s (bands at 57 k-points) to 26 s (bands at 320 k-points) on 16 vCPUs, summing to 62 s.", "BoltzTraP2, band interpolation and Boltzmann transport (24 atoms, 7 bands, 454 irreducible k-points): 11 s on 4 vCPUs (Intel Xeon).", "Together these used 17 vCPU-minutes."]}}